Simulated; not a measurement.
{"formula": "SrOsO3", "space_group": "Pnma", "property": "surface energy and work function", "of": {"face": "(0 0 1)", "termination": "2 O, with O at 0.88 Å beneath it as cut"}, "method": {"name": "r²SCAN on a slab", "program": "dft", "known_error": "In our r²SCAN tests on four faces of Fe and Ni, work functions were 0.25 to 1.0 eV too low, and Fe's mean surface energy matched measurement; other magnets' are untested."}, "notes": ["The surface stress is rough: in our test on one face of a metal, it went from 0.8 to 1.9 N/m with the mesh and the thickness.", "The moments are sizes, for each element's outermost atoms, however deep those lie. Each is within a sphere whose radius is about 0.4 of its atom's shortest bond, so a change in that bond at the face changes the value by that alone.", "The cut breaks 15.9 Sr–O (2.49 to 3.13 Å) and 9.1 Os–O (2.01 Å) bonds per nm², for the two new faces together.", "The slab is bare and stoichiometric. A learned potential (PET-OMat) chose its cut and starting positions, from which r²SCAN relaxed it. A reconstruction may have been missed, and no other thickness was tried.", "The values leave out spin–orbit coupling.", "The remaining notes are on the crystal's structure and ground state.", "A real form can lie above another if it is made at high pressure or temperature. DFT can also misrank two forms, as r²SCAN puts rutile above anatase, and hcp Co above bcc.", "Without a U, r²SCAN can turn an insulating oxide or halide with moments into a metal.", "The magnetic orders were compared without spin–orbit coupling, which is strong on Os, and can change which is lowest.", "r²SCAN can give a metal moments that are too large, or that the real one lacks, and can choose the wrong order."], "caution": "Some of these results are doubtful; see the notes after them.", "structure": {"cell": {"a": 5.563, "b": 7.905, "c": 5.608}, "sites": [["Sr", "4c", 0.0263, 0.25, 0.4964], ["Os", "4a", 0, 0, 0], ["O", "4c", 0.4957, 0.25, 0.5606], ["O", "8d", 0.2176, 0.5312, 0.7179]], "relaxed_in": "r²SCAN", "starting_structure": "a calculated one from the Materials Project", "slab": {"atoms": 40, "thickness_A": 11.2, "surface_cell": {"a": 5.56, "b": 7.91, "gamma": 90.0}}}, "values": {"surface_energy_J_per_m2": 1.25, "work_function_eV": 4.87, "tensile_surface_stress_averaged_over_directions_N_per_m": 2.0, "outer_atoms_move_out_from_slab_middle_A": {"O": 0.02}, "moment_within_spheres_of_topmost_atoms_μB": {"Os": 0.5}, "their_moment_within_spheres_in_the_crystal_μB": {"Os": 0.99}}, "ground_state": {"method": "r²SCAN", "program": "dft", "energy_above_hull_meV_per_atom": 70, "magnetic_order": "ferromagnetic"}, "notes_on_the_results": {"notes": ["Those differ slightly, which adds to the error of any difference between the runs, and can by itself fail a check.", "The slab was started in the crystal's magnetic order, and no other was tried, but the spins of some Os atoms near a face turned over.", "The remaining notes are on the crystal's structure and ground state.", "Another structure of this formula, one from Alexandria in space group C2/m, lies 68 meV per atom below the crystal.", "Spin–orbit coupling takes the ground state's density of states at the Fermi level from 0.22 to 0.30 per eV per atom.", "By the formula's charges, its Os has four 5d electrons, and in an octahedron spin–orbit coupling usually leaves such an ion with no moment (J = 0). So the real crystal may well have no moments on Os, and no order of them. In our tests K₂OsBr₆ and Ba₂YIrO₆ kept their moments even with the coupling, though both are really non-magnetic (Warzanowski et al., doi:10.1103/PhysRevB.108.125120, 2023; and Hammerath et al., arXiv:1707.06027, 2017)."]}, "run_times": {"this_property": ["The learned potential PET-OMat, first guess at the structure, which DFT may not use (20 atoms): 10 s on 4 vCPUs (AMD EPYC).", "The learned potential PET-OMat, screening and relaxations of candidate slabs, 3 runs (at most 96 atoms): from 75 s (1 face) to 6.7 min (12 faces) on 16 vCPUs, summing to 9.3 min.", "r²SCAN relaxation in a fixed cell, 3 runs (40 atoms, 35 k-points, spin-polarised, cell with vacuum): from 35 min (11 steps) to 40 min (19 steps) on 16 vCPUs, summing to 1.9 h.", "r²SCAN single point (40 atoms, 70 k-points, spin-polarised, cell with vacuum): 2.2 min on 16 vCPUs (AMD EPYC).", "r²SCAN single point (20 atoms, 840 k-points, spin-polarised): 4 s on one H100 GPU.", "r²SCAN single point, 2 runs (20 atoms, spin-polarised): 2.5 min (840 k-points) and 3.3 min (900 k-points) on 4 vCPUs (Intel Xeon).", "r²SCAN relaxation in a fixed cell, 2 runs (40 atoms, 49 k-points, spin-polarised, cell with vacuum): 2.5 min (8 steps) and 6.6 min (6 steps) on 16 vCPUs.", "r²SCAN single point, 3 runs (40 atoms, spin-polarised, cell with vacuum): from 3.4 min (70 k-points) to 5.1 min (100 k-points) on 16 vCPUs (Intel Xeon), summing to 12 min.", "Together these used 40 vCPU-hours and 4 s of an H100.", "These runs were for 4 cuts of its faces together."]}}